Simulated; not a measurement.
{"formula": "NaBr·2H2O", "space_group": "P2_1/c", "property": "point defect", "of": {"defect": "Br vacancy"}, "method": {"name": "r²SCAN+rVV10 supercell at one k-point, searched from several starting structures in PBEsol, corrected for its size, and set against HSE06's band edges", "program": "VASP 6.6.1, with our DFT code for the band edges and the permittivity, and pydefect 0.10.1 for the correction", "known_error": "Seven anion vacancies' levels were 0.6 eV from measured ones on average; formation energies were 0.5 eV off for Schottky and Frenkel pairs, nearly all in halides, and a like calculation of neutral oxygen vacancies was 0.8 eV off."}, "notes": ["Charges from +1 to −1 were calculated, in a supercell of 96 atoms whose images lie 10.3 Å apart. There, at one mean-value k-point, away from Γ, VASP relaxed eight defect structures with PBEsol, and then, with r²SCAN+rVV10, the best at each charge that the defect held. A relaxation stops, often at its first step in the second functional, once it is predicted to gain under 4 meV more in the first or 8 meV in the second, and that gain is counted. One that runs out of steps may have up to 50 meV left. The size correction (after Kumagai and Oba) uses a static permittivity of 4.0 to 5.4 by axis.", "The remaining notes are on the crystal's structure and ground state.", "The gap in r²SCAN+rVV10 is typically 20 to 30% too narrow, by our tests."], "caution": "Some of these results are doubtful; see the notes after them.", "values": {"stable_charges": null, "transition_levels": null, "formation_energy_with_fermi_level_at_valence_band_top_eV": null, "formation_energy_with_fermi_level_in_mid_gap_eV": null}, "structure": {"cell": {"a": 6.553, "b": 10.271, "c": 6.637, "beta": 115.31}, "sites": [["Na", "4e", 0.0099, 0.1674, 0.4533], ["O", "4e", 0.2073, 0.6851, 0.8303], ["O", "4e", 0.2211, 0.0115, 0.7234], ["H", "4e", 0.2183, 0.5969, 0.7807], ["H", "4e", 0.2434, 0.0405, 0.8714], ["H", "4e", 0.3609, 0.7036, 0.9373], ["H", "4e", 0.3707, 0.5135, 0.2392], ["Br", "4e", 0.2948, 0.1195, 0.2182]], "relaxed_in": "r²SCAN+rVV10", "starting_structure": "a calculated one from the Materials Project"}, "ground_state": {"method": "r²SCAN+rVV10", "program": "our DFT code", "energy_above_hull_meV_per_atom": 0, "magnetic_order": "none"}, "notes_on_the_results": {"notes": ["The band edges are HSE06's, by our DFT code, 5.7 eV apart. Aligned by the mean electrostatic potential, HSE06's valence-band top lies 0.46 eV below r²SCAN+rVV10's, and its conduction-band bottom 0.32 eV above r²SCAN+rVV10's, whose gap is 4.96 eV with the supercell's settings. Unless it is said below, a deep level stays put while those edges move, so its depth changes by that edge's shift.", "The defect's levels aren't settled, since at a charge of −1 a run didn't finish or didn't settle.", "The study goes on without counting those runs of the defect, so none of the numbers below is settled. As the Fermi level rises through the gap, the defect's charge goes from +1 to 0, then −1. (+1/0) lies 4.47 eV above the valence-band top and 1.27 eV below the conduction-band bottom. (0/−1) lies 5.58 eV above the valence-band top and 0.16 eV below the conduction-band bottom. A missing state could only deepen the donor level.", "At a charge of +1, its 4 nearest H (at first 2.33 to 2.58 Å away) move by 0.1 to 0.5 Å outwards. At a charge of 0, with one unpaired electron and 44% of the atoms' spin on three O, its 4 nearest H (at first 2.33 to 2.58 Å away) move by up to 0.2 Å outwards and 0.1 Å inwards. At a charge of −1, its 4 nearest H (at first 2.33 to 2.58 Å away) move about 0.1 Å inwards.", "Formation energy, not settled: 1.20 eV with the Fermi level in mid-gap (−1.67 eV at the valence-band top and 2.64 eV at the conduction-band bottom), under the conditions of growth that favour the defect most, with a chemical potential, counted from the element at 0 K, of −1.36 eV for Br, in equilibrium with H₂ gas at 1000 K and 1 bar, solid NaBr from the Materials Project, solid H₂O from the Materials Project and solid Na₂(OH)₂·7H₂O from the Materials Project. Under the conditions that favour it least, it costs 0.28 eV more. Where the energy is below zero, the defect would form until it had moved the Fermi level.", "At a charge of 0 the defect can capture a hole from the valence-band top, which frees 4.47 eV. Its luminescence isn't settled, since its levels aren't, so these numbers are only for information. The atoms then move, by 6.6 amu^½ Å in mass-weighted distance, and give 1.01 eV to phonons, so the emission peaks at 3.46 eV. Of that relaxation, 0.47 eV is the correction for the cell's size, mostly for the ions' polarisation beyond it. The motion and its forces are only those within the cell. By the forces that set off that motion, the phonons' mean energy is 129 meV, and so the Huang–Rhys factor is 7.8. That makes the band 0.85 eV wide at half its height in the cold, and 0.86 eV at 300 K. The two states' parabolas cross 3.0 eV up, which is the classical barrier to capture without light. Any error in HSE06's gap passes into these energies.", "At a charge of −1 at least one starting structure didn't settle, or rearranged the whole cell, and is left out."]}, "run_times": {"this_property": ["Our DFT code, r²SCAN single point (32 atoms, 24 k-points): 12 s on 4 vCPUs (AMD EPYC).", "Our DFT code, r²SCAN single point (32 atoms, 96 k-points): 10 s on 16 vCPUs (AMD EPYC).", "Our DFT code, r²SCAN single point with band energies, 3 runs (32 atoms, 24 k-points): from 6 s (bands at 20 k-points) to 9 s (bands at 86 k-points) on 16 vCPUs (AMD EPYC), summing to 23 s.", "Our DFT code, HSE06 single point with band energies (32 atoms, 20 k-points, bands at 2 k-points): 92 s on 16 vCPUs (Intel Xeon).", "Our DFT code, r²SCAN single point with band energies (32 atoms, 48 k-points, bands at 4 k-points): 5 s on 16 vCPUs (AMD EPYC).", "Our DFT code, r²SCAN DFPT Γ-point phonons, permittivity and Born charges with their ground state (32 atoms, 24 k-points, further k-points of its own for the field's response): 45 s on 16 vCPUs (Intel Xeon).", "pydefect, finite-size charge corrections, 9 runs: 2 to 3 s each on 4 vCPUs, summing to 19 s.", "Its runs, timed or not, include those on the perfect crystal, and any on an element, but not those behind its hull of competing phases."]}}